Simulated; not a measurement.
{"formula": "RhPtCu3", "space_group": "C2/m", "property": "electric field gradients and quadrupole couplings", "method": {"name": "r²SCAN", "program": "dft", "known_error": "These runs use the DFT code's usual PAW data, as the ground state did."}, "notes": ["The gradients are for atoms at rest. Vzz is the tensor's principal value of largest size. A coupling is the size of eQVzz/h, for the isotope's tabulated quadrupole moment Q (Stone, IAEA, INDC(NDS)-0833, 2021). A site's number counts its element's sites in the structure's order.", "Spin–orbit coupling is left out, which can move the gradients at and beside Pt. In our tests it moved some heavy elements' by next to nothing, and Bi's in Bi₂Se₃ by over half.", "We haven't compared a gradient at Pt with measurement, so the known error doesn't cover it.", "The gradients are those of the magnetic state, whose order, uneven filling of the orbitals or slight distortion can give a site a gradient or an asymmetry that the structure's symmetry forbids. Where it makes a site's atoms differ, the largest is given. An NQR line leaves out the hyperfine field of that order, which would split it."], "caution": "Some of these results are doubtful; see the notes after them.", "structure": {"cell": {"a": 13.583, "b": 2.681, "c": 7.307, "beta": 104.59}, "sites": [["Rh", "4i", 0.0963, 0, 0.0437], ["Pt", "4i", 0.3013, 0, 0.6569], ["Cu", "4i", 0.0971, 0, 0.5526], ["Cu", "4i", 0.3031, 0, 0.1476], ["Cu", "4i", 0.4984, 0, 0.2621]], "relaxed_in": "r²SCAN", "starting_structure": "a calculated one from the Alexandria database"}, "values": {"sites": {"Rh": {"Vzz_1e21_V_per_m2": -4.99, "asymmetry": 0.77}, "Pt": {"Vzz_1e21_V_per_m2": -1.97, "asymmetry": 0.54, "Vzz_axis": "along b (towards a neighbouring Pt)"}, "Cu1": {"Vzz_1e21_V_per_m2": -1.41, "asymmetry": 0.13, "isotope": "63Cu", "quadrupole_coupling_size_MHz": 7.48, "highest_NQR_line_MHz": 3.75}, "Cu2": {"Vzz_1e21_V_per_m2": -1.88, "asymmetry": 0.63, "isotope": "63Cu", "quadrupole_coupling_size_MHz": 9.98, "highest_NQR_line_MHz": 5.31}, "Cu3": {"Vzz_1e21_V_per_m2": -0.61, "asymmetry": 0.81, "isotope": "63Cu", "quadrupole_coupling_size_MHz": 3.22, "highest_NQR_line_MHz": 1.78}}}, "ground_state": {"method": "r²SCAN", "program": "dft", "energy_above_hull_meV_per_atom": 76, "magnetic_order": "ferromagnetic", "kind_of_order_is_decided_in_this_method": false}, "notes_on_the_results": {"notes": ["At Pt, a coarser mesh of k-points changes the gradient by 10%.", "By Löwdin's projections in the DFT code, Pt's d orbitals hold 9.04 electrons, and dxy + dx²−y² − (dxz + dyz)/2 − dz² is +0.12, with z along the axis of Vzz. These counts move charge from anions to cations, so they compare only between sites with like neighbours, and to about 0.03 electron. A positive imbalance makes Vzz more positive, but uneven p orbitals, which aren't counted, often outweigh it.", "The gradient at Pt is what is left of large parts that cancel.", "At Rh, Cu1, Cu2 and Cu3, a coarser mesh of k-points may change the gradient by up to a quarter, or by 0.04 × 10²¹ V/m² where it is small.", "Where the asymmetry is near 1, Vzz's sign and axis say little.", "The remaining notes are on the crystal's structure and ground state.", "The magnetic order is undecided, since the lowest states are too close to rank with confidence. DFT often gives a metal weak moments that the real one lacks, so this one's may not be real."]}, "run_times": {"this_property": ["r²SCAN single point with electric field gradients (10 atoms, 3,600 k-points, spin-polarised): 6.9 min on 16 vCPUs (Intel Xeon).", "r²SCAN single point with electric field gradients on a coarser k-mesh as a check (10 atoms, 1,536 k-points, spin-polarised): 73 s on 16 vCPUs (Intel Xeon).", "r²SCAN single point (10 atoms, 784 k-points, spin-polarised): 72 s on 16 vCPUs (AMD EPYC).", "Together these used 2.5 vCPU-hours."]}}